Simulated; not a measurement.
{"formula": "SrCaSn2O6", "space_group": "Pmc2_1", "property": "orbital make-up of the electronic states", "method": {"name": "r²SCAN, with Löwdin's projections of the states", "program": "our DFT code", "known_error": "In our tests on 61 crystals, our DFT code and VASP agreed within 0.05 eV on a centre and 1 point on a share nine times in ten, but another choice of orbitals often changes a share by 10 to 60% of itself, and typically moves a centre by 0.1 eV, or by 0.3 for an early metal's d and 0.7 for a metal's p."}, "notes": ["Our DFT code projects the states on free atoms' orbitals, made orthogonal by Löwdin's method, and our own script averages over energy, so counts and shares are approximate.", "A shell's centre is the mean energy of the middle 80% of its filled states, over all its element's atoms, and its marks are the means around their 10% and 90% points. Its count includes its share of the bonds, so a formally empty shell has one too.", "What a shell has below the lowest energy that is counted, as in the 2s bands of N, O and F, is left out, so its count can be short.", "Energies are from the valence-band top, and states are counted down to −12 eV, or −17 for Sn 5s. A shell may have gaps between its marks, so its centre is a mean and needn't be a level. Weight in a distant band can pull a mark far out, and the centre too.", "The shares of the highest filled and the lowest empty state are means over any states that are degenerate with them. Those within 0.3 eV can differ, since a flatter band nearby can outweigh that state.", "The rest of the states lies in shells that aren't named, such as most elements' outer s, or in no orbital, as between the atoms. Most metals' empty p shells aren't projected on, so their neighbours' counts and shares take in part of that weight.", "The empty d shells of Sr and Ca are projected on for the shares, and not for the counts.", "The d shells of Sr and Ca are wide enough to take in part of the neighbours' states, so their weight in the filled states can be too high.", "These states are calculated without spin–orbit coupling, which would split Sn 5p.", "The remaining notes are on the crystal's structure and ground state.", "The gap in r²SCAN is typically 20 to 30% too narrow, by our tests."], "structure": {"cell": {"a": 8.005, "b": 5.616, "c": 5.712}, "sites": [["Sr", "2a", 0, 0.239, 0], ["Ca", "2b", 0.5, 0.2577, 0.0863], ["Sn", "4c", 0.2545, 0.2491, 0.5389], ["O", "2a", 0, 0.324, 0.5545], ["O", "2b", 0.5, 0.1536, 0.5022], ["O", "4c", 0.2125, 0.0443, 0.2457], ["O", "4c", 0.3022, 0.4547, 0.8321]], "relaxed_in": "r²SCAN", "starting_structure": "a calculated one from the Open Quantum Materials Database"}, "values": {"filled_shells": {"Sn 5s": {"electrons_per_atom": 0.6, "centre_eV": -6.34, "lower_mark_eV": -9.7, "upper_mark_eV": -3.8}, "Sn 5p": {"electrons_per_atom": 0.9, "centre_eV": -3.48, "lower_mark_eV": -5.3, "upper_mark_eV": -1.8}, "O 2p": {"electrons_per_atom": 5.2, "centre_eV": -1.59, "lower_mark_eV": -4.5, "upper_mark_eV": -0.4}}, "shares_within_0.3_eV_of_the_valence_band_top_percent": {"O 2p": 95, "Sr 4d": 1, "Ca 3d": 1, "the rest": 2}, "shares_within_0.3_eV_of_the_conduction_band_bottom_percent": {"Sn 5s": 40, "O 2p": 23, "Sn 5p": 1, "the rest": 35}, "shares_of_the_highest_filled_state_percent": {"O 2p": 96, "Sr 4d": 1, "Ca 3d": 1, "the rest": 2}, "shares_of_the_lowest_empty_state_percent": {"Sn 5s": 39, "O 2p": 22, "the rest": 38}}, "ground_state": {"method": "r²SCAN", "program": "our DFT code", "energy_above_hull_meV_per_atom": 11, "magnetic_order": "none"}, "run_times": {"this_property": ["Our DFT code, r²SCAN single point with density of states, 2 runs (20 atoms, 75 k-points, 700-point k-mesh for the density of states): 51 to 62 s each on 16 vCPUs (AMD EPYC).", "Of these, the runs added for the analysis of the shells (methods run: r²SCAN) used 14 vCPU-minutes.", "Of these, the runs added for the analysis of the band edges (methods run: r²SCAN) used 17 vCPU-minutes.", "A calculation may also rest on runs that weren't added for it."]}}